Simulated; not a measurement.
{"formula": "Ag3CuIn4Te8", "space_group": "P-4", "property": "surface energy and band edges", "of": {"face": "(1 1 0)", "terminations": ["half a plane of Te, with Ag2In2Te2 at 0.14 Å beneath it as cut", "half a plane of Te, with AgCuIn2Te4 at 2.12 Å beneath it as cut"]}, "method": {"name": "r²SCAN+rVV10 on a slab", "program": "dft"}, "notes": ["Those differ slightly, which adds to the error of any difference between the runs, and can by itself fail a check.", "The cut leaves half of one plane on each side, and a face that ends in a whole plane can have very different values.", "The cut breaks 4.3 In–Te (2.80 to 2.82 Å), 3.0 Ag–Te (2.76 to 2.77 Å) and 0.4 Cu–Te (2.59 Å) bonds per nm², for the two new faces together.", "The slab's two sides differ, so its energy and stress are their means, and any pair of numbers is in the order of the terminations.", "The slab is bare and stoichiometric. A learned potential (PET-OMat) chose its cut and starting positions, from which r²SCAN+rVV10 relaxed it, with its middle held.", "The values leave out spin–orbit coupling.", "The remaining notes are on the crystal's structure and ground state.", "The ground state's two gaps alone don't show whether spin–orbit coupling has inverted the bands.", "r²SCAN+rVV10 puts Cu's and Ag's filled d levels too high, so such a compound's gap is typically 0.6 to 1.1 eV too narrow, and can close.", "With spin–orbit coupling a gap in r²SCAN+rVV10 is usually too narrow, unless the bands are inverted, so it needn't be nearer the real one than the gap without."], "caution": "Some of these results are doubtful; see the notes after them.", "values": {"mean_surface_energy_J_per_m2": null, "ionisation_energy_eV": null, "electron_affinity_eV": null}, "structure": {"cell": {"a": 6.39, "c": 12.734}, "sites": [["Ag", "1a", 0, 0, 0], ["Ag", "2g", 0, 0.5, 0.2578], ["Cu", "1d", 0.5, 0.5, 0.5], ["In", "1b", 0, 0, 0.5], ["In", "1c", 0.5, 0.5, 0], ["In", "2g", 0, 0.5, 0.7464], ["Te", "4h", 0.2424, 0.2506, 0.1276], ["Te", "4h", 0.2641, 0.7336, 0.3834]], "relaxed_in": "r²SCAN+rVV10", "starting_structure": "a calculated one from the Materials Project", "slab": {"atoms": 160, "thickness_A": 22.6, "surface_cell": {"a": 12.73, "b": 18.07, "gamma": 90.0}}}, "ground_state": {"method": "r²SCAN+rVV10", "program": "dft", "energy_above_hull_meV_per_atom": 5, "magnetic_order": "none"}, "notes_on_the_results": {"notes": ["More than 3.5 Å below the face, neighbouring atoms move 0.6 Å against each other as the slab relaxes, so it may no longer be a piece of this crystal. So its figures are unreliable, and none is given as a value."], "on_the_method": {"known_error": "None applies, since it gives no value."}}, "run_times": {"this_property": ["The learned potential PET-OMat, first guess at the structure, which DFT may not use (16 atoms): 9 s on 4 vCPUs (AMD EPYC).", "The learned potential PET-OMat, screening and relaxations of candidate slabs, 3 runs (at most 128 atoms): from 68 s (1 face) to 8.3 min (13 faces) on 16 vCPUs (AMD EPYC), summing to 11 min.", "r²SCAN+rVV10 single point, 34 runs: from 19 s (16 atoms, 75 k-points) to 11 min (160 atoms, 6 k-points, cell with vacuum) on 16 vCPUs (Intel Xeon), summing to 95 min.", "r²SCAN+rVV10 single point (160 atoms, 15 k-points, cell with vacuum): 21 min on 32 vCPUs (Intel Xeon).", "r²SCAN+rVV10 single point (16 atoms, 60 k-points): 99 s on 4 vCPUs (Intel Xeon).", "r²SCAN+rVV10 relaxation in a fixed cell, 12 runs (cell with vacuum): from 72 s (32 atoms, 8 k-points, 5 steps) to 13 min (160 atoms, 4 k-points, 7 steps) on 16 vCPUs (Intel Xeon), summing to 51 min.", "r²SCAN+rVV10 single point with band energies, 6 runs: from 7 s (16 atoms, 75 k-points, bands at 1 k-point) to 6.2 min (64 atoms, 15 k-points, bands at 17 k-points, cell with vacuum) on 16 vCPUs, summing to 21 min.", "r²SCAN+rVV10 single point with band energies (16 atoms, 54 k-points, bands at 1 k-point): 43 s on 4 vCPUs (Intel Xeon).", "r²SCAN+rVV10 single point with band energies (160 atoms, 6 k-points, bands at 10 k-points, cell with vacuum): 15 min on 32 vCPUs (Intel Xeon).", "HSE06 single point (16 atoms, 54 k-points): 29 s on 32 vCPUs (AMD EPYC).", "HSE06 single point (16 atoms, 54 k-points): 3.2 min on 32 vCPUs (AMD EPYC).", "HSE06 single point, 5 runs (cell with vacuum): from 2.9 min (32 atoms, 6 k-points) to 5.7 min (48 atoms, 4 k-points) on 16 vCPUs (Intel Xeon), summing to 20 min.", "Together these used 74 vCPU-hours.", "These runs were for 7 cuts of its faces together."]}}